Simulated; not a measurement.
{"formula": "BaSr2In2O6", "space_group": "I4mm", "property": "elastic stiffness", "method": {"name": "r²SCAN, from the stresses under small strains with the atoms relaxed, at 0 K", "program": "dft", "known_error": "In our tests of r²SCAN on semiconductors and insulators without moments, the bulk modulus was typically 6% from the measured one (167 crystals), and the shear modulus 4%, mostly too high (57)."}, "notes": ["The remaining notes are on the crystal's structure and ground state.", "The gap of an oxide of Zn, Cd, In or tetravalent Sn in r²SCAN is often half the real one."], "caution": "Some of these results are doubtful; see the notes after them.", "values": {"bulk_modulus_GPa": null, "shear_modulus_GPa": null, "young_modulus_GPa": null, "poisson_ratio": null, "elastically_stable": null, "elastic_constants_GPa": null, "density_g_per_cm3": 5.96}, "structure": {"cell": {"a": 4.143, "c": 20.713}, "sites": [["Ba", "2a", 0, 0, 0], ["Sr", "2a", 0, 0, 0.1837], ["Sr", "2a", 0, 0, 0.3643], ["In", "2a", 0, 0, 0.5843], ["In", "2a", 0, 0, 0.7811], ["O", "2a", 0, 0, 0.4827], ["O", "2a", 0, 0, 0.8807], ["O", "4b", 0, 0.5, 0.1057], ["O", "4b", 0, 0.5, 0.2637]], "relaxed_in": "r²SCAN", "starting_structure": "a calculated one from the Materials Project"}, "ground_state": {"method": "r²SCAN", "program": "dft", "energy_above_hull_meV_per_atom": 46, "magnetic_order": "none"}, "notes_on_the_results": {"notes": ["A strain of about 1% moves atoms by up to 0.24 Å, too far for the stresses to be taken as linear in it, so there are no reliable elastic constants. The crystal is very soft along that motion, or unstable. Atoms of the site O2, counting that element's sites in the structure's order, move furthest, one of them roughly along a, under the strain ε₂ = +1%, ε₅ = −1.5% (x along a and y in the plane of a and b).", "A linear fit to the stresses all the same gives, in GPa, C₁₁ = 158, C₁₂ = 116, C₁₃ = 57.1, C₃₃ = 167, C₄₄ = 33.6, C₆₆ = 74.7 (atoms relaxed under strains of about 1%, x along a and y in the plane of a and b). Hill's mean of those gives a bulk modulus of 104 GPa and a shear modulus of 40.8 GPa. These numbers may be far off, and don't count as results."]}, "run_times": {"this_property": ["r²SCAN relaxation in a fixed cell for the elastic constants, 2 runs (11 atoms, 100 k-points): 19 s (8 steps) and 23 s (9 steps) on 16 vCPUs (AMD EPYC).", "r²SCAN relaxation in a fixed cell for the elastic constants, 2 runs (11 atoms, 100 k-points, 5 steps): 27 to 30 s each on 4 vCPUs (AMD EPYC).", "Together these used 15 vCPU-minutes."]}}